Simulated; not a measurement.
{"reaction": "ZrF4 + NH3 → ZrF3(NH2) + HF", "what": "Exchange of F in zirconium tetrafluoride with NH3, in the gas", "ligands": {"NH2": "amido"}, "about": "Each species is calculated as one uncharged molecule in vacuum, in its lowest form found, whatever its form in a real solid, liquid or vapour. Molecules are chosen to fill series, and some have never been made.", "series": ["Exchange of F in MF4 with NH3, in the gas", "Exchange of X in ZrX4 with NH3, in the gas", "Exchange of F in ZrF4 with a co-reactant, in the gas"], "method": {"program": "The DFT code, in Gaussian basis sets, with all electrons and scalar relativity (X2C).", "structures": "Shapes, conformers and spins were searched with the learned potential OrbMol-v2. The lowest few of each spin were then relaxed in PBE0-D3(BJ), which also gave the harmonic vibrations. That used x2c-TZVPPall on C and H, and the energies' basis on other atoms.", "energies": "Single points on those structures, each with a search for lower electronic states, in x2c-TZVPPall (quadruple zeta from K on) with added diffuse functions, and with no counterpoise correction. Open shells are unrestricted, and so is a singlet where that lowers it. Each species has the spin that is lowest in ωB97M-V, which is the main method. ωB97M(2) is a double hybrid.", "CCSD(T)": "On restricted Hartree–Fock orbitals, in x2c-TZVPPall, plus MP2's change on going to x2c-QZVPPall with added diffuse functions. Hf to Hg instead have cc-pwCVTZ-PP and cc-pwCVQZ-PP, with core potentials. The valence is correlated, with any shells just under it, and the rest is frozen. It isn't extrapolated to a complete basis.", "thermal_terms": "An ideal gas at 1 bar, of rigid rotors with PBE0-D3(BJ)'s unscaled harmonic vibrations. The entropy of modes under about 100 cm⁻¹ is damped by Grimme's formula. Only one conformer counts, so entropies and free energies of floppy molecules are rough. All the methods share these terms, and the spin–orbit shift.", "charges_and_bond_orders": "Intrinsic charges and spin populations come from the DFT code's own form of intrinsic atomic orbitals, and bond orders are Wiberg–Mayer indices in similar orbitals.", "spin_orbit_coupling": "Its shift is that of self-consistent two-component PBE0, in a triple-zeta basis with spin–orbit core potentials on heavy atoms. A light degenerate radical has its first-order lowering instead, and a free F, Cl or Br atom has its hydride's shift plus that lowering (an atom's from the DFT code's built-in PBE atom)."}, "check_against_measurements": "This reaction counts as unchecked, as the check had too few cases like it. On 30 measured exchange enthalpies (nearly all the mean, per ligand, of replacing all of a centre's halides, methyls or hydrides with HF or water), ωB97M-V is off by a mean of 5 kJ/mol (11%), and passes the marks that were set beforehand.", "check_of_the_search": "Of 139 random reactions that were searched again, with 2.5 times the effort and other random starts, 0 of 263 species and 2 of 32 saddles came out over 4 kJ/mol lower. The largest fall in a barrier was 41 kJ/mol (13%). The reaction enthalpies moved by a mean of 0.1 kJ/mol (0.04%). That leaves out 1 whose repeat hadn't ended.", "products_less_reactants": {"enthalpy_at_298_K_kJ_per_mol": {"ωB97M-V": 111.7, "PBE0-D3(BJ)": 108.0, "r²SCAN-D4": 115.9, "ωB97M(2)": 112.5, "CCSD(T)": 106.1}, "agreement": "The 5 values agree on its sign. They span 10 kJ/mol, or 9% of ωB97M-V's.", "its_parts_kJ_per_mol": {"ωB97M-V electronic energy": 117.4, "spin–orbit shift": 0.0, "PBE0-D3(BJ) zero-point energy": -8.1, "heating to 298 K": 2.4}, "PBE0-D3(BJ)_entropy_at_298_K_J_per_mol_K": 27, "ωB97M-V_Gibbs_energy_at_1_bar_kJ_per_mol": {"298 K": 104, "500 K": 99, "700 K": 93}, "D3(BJ)_dispersion's_part_of_PBE0's_value_kJ_per_mol": -2.5}, "barrier": {"path": "One step, in the reactant's spin, in which one molecule of the co-reactant binds to the centre, and passes a hydrogen to the leaving ligand's donor atom. No other mechanism was searched, and one may be faster. Any complex of the two reactants isn't calculated here. Where a Lewis acid meets a base such as NH3 or H2O, the barrier from their complex can be higher by 100 kJ/mol or more.", "no_result": "In 48 tries the learned potential OrbMol-v2 found no saddle point that joins these reactants and products. That doesn't show that there is none."}, "species": [{"species": "ZrF4", "name": "zirconium tetrafluoride", "formula": "F4Zr", "spin": "singlet", "starts_relaxed": {"by the learned potential": 16, "by DFT, until clearly higher": 3}, "in_PBE0-D3(BJ)": {"bonds_to_the_centre": [{"ligand": "F", "count": 4, "distances_Å": {"Zr–F": 1.891}, "bond_order": 0.84, "relaxed_force_constant_N_per_m": 410, "ligand's_intrinsic_charge_e": -0.49}], "angles_degrees": {"F–Zr–F": [109, 110]}, "centre's_charge_e": {"intrinsic": 1.98, "Bader": 2.78}, "dipole_moment_D": 0.0, "highest_filled_level_eV": -12.21, "orbital_gap_eV": 11.0, "zero_point_energy_kJ_per_mol": 21.3, "entropy_at_298_K_J_per_mol_K": 322, "strongest_harmonic_infrared_bands_[cm⁻¹,km/mol]": [[173, 78], [680, 639]], "atoms_Å": "Zr 0.000 0.000 0.000; F -0.240 1.356 -1.296; F 0.973 0.693 1.466; F 0.957 -1.440 -0.766; F -1.689 -0.608 0.596"}}, {"species": "NH3", "name": "ammonia", "formula": "H3N", "smiles": "N", "spin": "singlet"}, {"species": "ZrF3(NH2)", "name": "amidotrifluorozirconium", "formula": "H2F3NZr", "spin": "singlet", "starts_relaxed": {"by the learned potential": 24, "by DFT, until clearly higher": 3}, "in_PBE0-D3(BJ)": {"bonds_to_the_centre": [{"ligand": "F", "count": 3, "distances_Å": {"Zr–F": 1.9}, "bond_order": 0.83, "relaxed_force_constant_N_per_m": 381, "ligand's_intrinsic_charge_e": -0.5}, {"ligand": "NH2", "count": 1, "distances_Å": {"Zr–N": 2.016}, "bond_order": 1.07, "relaxed_force_constant_N_per_m": 333, "ligand's_intrinsic_charge_e": -0.34}], "angles_degrees": {"F–Zr–F": [108, 109, 114], "F–Zr–N": [108, 110]}, "centre's_charge_e": {"intrinsic": 1.86, "Bader": 2.7}, "dipole_moment_D": 2.43, "highest_filled_level_eV": -8.2, "orbital_gap_eV": 7.15, "zero_point_energy_kJ_per_mol": 78.9, "entropy_at_298_K_J_per_mol_K": 367, "strongest_harmonic_infrared_bands_[cm⁻¹,km/mol]": [[446, 171], [654, 306], [662, 113], [674, 228], [3563, 55]], "atoms_Å": "Zr 0.000 0.000 0.000; F -0.645 1.552 -0.887; F 0.438 0.269 1.830; F 1.563 -0.616 -0.899; N -1.438 -1.409 -0.095; H -1.552 -2.180 0.549; H -2.157 -1.471 -0.803"}}, {"species": "HF", "name": "hydrogen fluoride", "formula": "HF", "smiles": "F", "spin": "singlet"}], "run_times": ["search over shapes, conformers and spins, with the learned potential OrbMol-v2, 4 runs (2 to 7 atoms): 10 to 32 s each on 4 vCPUs (AMD EPYC).", "PBE0-D3(BJ) relaxations and vibrations, in the DFT code, 4 runs (2 to 7 atoms): 4 to 264 s each on 4 vCPUs (AMD EPYC).", "single points in four functionals, with PBE0's charges and bond orders, in the DFT code, 4 runs (2 to 7 atoms): 9 to 74 s each on 4 vCPUs (AMD EPYC).", "PBE0 single points without and with spin–orbit coupling, in the DFT code, 4 runs (2 to 7 atoms): 3 to 12 s each on 4 vCPUs (AMD EPYC).", "CCSD(T) in a triple-zeta basis, and MP2 in a quadruple-zeta one, in the DFT code, 2 runs (5 to 7 atoms): 29 to 56 s each on 8 vCPUs (AMD EPYC).", "CCSD(T) in a triple-zeta basis, and MP2 in a quadruple-zeta one, in the DFT code, 2 runs (2 to 4 atoms): 3 s each on 4 vCPUs (AMD EPYC).", "search for the saddle point, with the learned potential OrbMol-v2 (9 atoms): 266 s on 4 vCPUs (AMD EPYC)."]}